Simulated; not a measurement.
{"step": "H in the O vacancy → the vacancy + H on a nearby anion, in a cell of charge +1", "site": "a vacancy of O", "place": "1.7 Å into the amorphous Al₂O₃ from interface 1, ZnO(11-20) under amorphous Al₂O₃", "stack": "amorphous Al₂O₃ on ZnO(11-20)", "series": ["the reactions of one O vacancy (at O184, a vacancy of O) in a stack of amorphous Al₂O₃ on ZnO(11-20), by the reagent", "the step H in the O vacancy → the vacancy + H on a nearby anion, in a cell of charge +1, at the O vacancy of amorphous Al₂O₃ in a stack of amorphous Al₂O₃ on ZnO(11-20), by its depth at interface 1, ZnO(11-20) under amorphous Al₂O₃"], "model": "The clean cell has 253 atoms and is 11.2 × 10.4 Å in the plane. It repeats 13 Å of ZnO and 12 Å of amorphous Al₂O₃, with no vacuum. The periodic stack has 13 Å of ZnO(11-20), at its own lattice, and 12 Å of amorphous Al₂O₃, with two abrupt interfaces and no hydrogen. The glass was melted and quenched between the crystal's faces, with springs to keep the crystal whole, on the learned potential NEP89, and then annealed on the learned potential PET-MAD, while a restraint kept the layers from polarising along the normal. This one was chosen from 8 that r²SCAN relaxed, by their energies, gaps, built-in fields and odd coordinations. r²SCAN aged it by keeping whichever of 210 local disturbances lowered it without ordering the glass further, and relaxed its atoms and its period. One that lowered it by 0.3 eV, at rough settings, wasn't kept. It is one model of many possible local structures. The disorder of so small a cell leaves a built-in field of about 0.7 V/nm in the film, in HSE06, which shifts its levels with depth.", "method": "Plane-wave PAW DFT in our DFT code, with waves that fade out about a cutoff of 510 eV and end at 561, the one k-point (¼, ¼, ¼) and 0.01 eV of Gaussian smearing. A model of springs sketched routes for this step, with its possible partners and the sides from which they meet. A learned potential followed those, and proposed 4 routes. The meta-GGA r²SCAN took a single point at each one's top, and relaxed the ends of the lowest 2, with all atoms free in a fixed lattice. It ran a climbing-image nudged elastic band of five inner images on 1 of them. The screened hybrid HSE06 then relaxed that route's ends and band again. The values in the double range-separated hybrid HISS are single points on HSE06's structures. A charge's periodic images are removed by this study's own solution of Komsa and Pasquarello's model for layered dielectrics. A band edge is the bulk's in the same functional, lined up by the potential in its layer. Every functional's start, top and end were solved with a search for lower electronic states. This is one step at one site of one model, and another mechanism can be lower. The energies have no vibrations, tunnelling or temperature.", "known_errors": "Against 10 measured activation energies of H₂'s reaction with dangling bonds and of the H's loss, with zero-point terms, HSE06 was 0.35 eV off on average (16% of their size). That missed our marks, but beat predicting no change between like cases. The others' mean misses were: HISS 0.36 eV (17%), r²SCAN 0.39 eV (18%). At the Si and Ge of a channel, its barriers counted from H₂ in the gas were on average 0.33 eV too low (21%), and its energies to free an H atom 0.48 eV too high (18%). Some of the measured barriers count from H₂ dissolved in the oxide, which could move that first error by 0.1 eV (6%) either way. Those are all in Si, SiGe, SiC or SiO₂, and no other material's, passivant's or step's energy was checked. In 162 cases drawn at random, a wider search from another seed found a top over 0.1 eV lower in r²SCAN for 11, by up to 1.05 eV (65% of its barrier). In 124 cases, VASP's r²SCAN barrier on the same structures differed by 0.01 eV on average (0.9%).", "notes": ["The two paths differ in whether Al175–H254 changes, so some of the functionals' spread may come from that."], "conventions": "The reaction energy is the end's less the start's. Each is this route's own local minimum, with the reactants or the products side by side, and their lowest form can lie well under it. Atoms keep their numbers in the clean stack, but for added ones and the site's own H, which follow those, and z runs across the layers. Each near atom is given in one periodic image, so a bond may cross the cell's edge. An IAO charge is an atom's charge in our DFT code's intrinsic atomic orbitals. This thin cell's gap is wider than the bulk's, so it can hold a carrier on atoms that it would leave in a thick layer.", "bonds_in_HSE06": {"broken": ["Al136–H254", "Al143–O195"], "formed": ["Al136–Al175", "O195–H254"]}, "barrier_eV": {"HSE06": 2.15, "HISS": 2.41, "r²SCAN": 2.21}, "reverse_barrier_eV": {"HSE06": 0.32, "HISS": 0.31, "r²SCAN": 0.2}, "reaction_energy_eV": {"HSE06": 1.83, "HISS": 2.09, "r²SCAN": 2.01}, "agreement_of_the_functionals": {"spread_of_the_barrier": "0.26 eV, or 12% of HSE06's barrier", "all_give_the_reaction_energy_one_sign": true}, "paths": {"HSE06": {"distance_along_it_angstrom": [0.0, 0.6, 1.15, 1.77, 2.25, 2.85, 3.43], "uncorrected_energy_eV": [0.0, 0.19, 0.92, 2.15, 2.0, 1.94, 1.81], "lengths_angstrom": {"Al135–H254": [2.62, 2.49, 2.25, 2.05, 2.06, 2.18, 2.27], "Al136–Al175": [3.17, 3.11, 3.03, 2.92, 2.88, 2.85, 2.81], "Al136–H254": [1.65, 1.65, 1.68, 1.97, 2.21, 2.25, 2.43], "Al143–O195": [2.04, 2.32, 2.57, 2.74, 2.74, 2.8, 2.91], "O195–H254": [2.88, 2.55, 1.98, 1.22, 1.01, 0.98, 0.99]}}, "r²SCAN": {"distance_along_it_angstrom": [0.0, 0.59, 1.19, 1.82, 2.33, 2.9, 3.42], "uncorrected_energy_eV": [0.0, 0.18, 1.01, 2.2, 2.15, 2.09, 1.99], "lengths_angstrom": {"Al135–H254": [2.63, 2.49, 2.23, 2.05, 2.08, 2.2, 2.28], "Al136–Al175": [3.15, 3.1, 3.01, 2.91, 2.87, 2.85, 2.81], "Al136–H254": [1.65, 1.64, 1.69, 2.01, 2.2, 2.28, 2.46], "Al143–O195": [2.05, 2.33, 2.59, 2.75, 2.76, 2.82, 2.91], "Al175–H254": [1.93, 1.91, 1.94, 2.1, 2.3, 2.7, 3.12], "O195–H254": [2.87, 2.55, 1.94, 1.19, 1.01, 0.99, 0.99]}}}, "hydrogen's_vibrations_in_r²SCAN": {"moving_atoms_with_all_others_held": ["H254"], "harmonic_modes_per_cm": {"start": [841, 990, 1670], "top": ["803i", 1129, 1415], "end": [601, 1310, 3077]}, "zero_point_energy_to_add_eV": {"barrier": {"H": -0.059, "D": -0.042}, "reverse_barrier": {"H": -0.152, "D": -0.107}, "reaction_energy": {"H": 0.092, "D": 0.065}}}, "rates": {"about": "Estimates as (kT/h) exp(−barrier/kT), with any zero-point term above, and with no entropy or tunnelling. They are for atoms that already lie as at that end, so the supply of a reactant isn't in them. A barrier under 0.15 eV has none, nor has a path with no top between its ends, or an end that is held or that lies over a dip. The isotope ratio is from the harmonic partition functions of the modes above. An error of 0.1 eV is a factor of 18 at 125 °C, and of 6 at 400 °C.", "forward at 125 °C": {"log10_per_second": {"HSE06": -13.5, "HISS": -16.8, "r²SCAN": -14.3}, "spread_in_decades": 3.3, "rate_over_that_with_D_for_every_moving_H": 1.8}, "forward at 400 °C": {"log10_per_second": {"HSE06": -2.5, "HISS": -4.5, "r²SCAN": -3.0}, "spread_in_decades": 2.0, "rate_over_that_with_D_for_every_moving_H": 1.6}, "reverse at 125 °C": {"log10_per_second": {"HSE06": 10.8, "HISS": 10.9}, "spread_in_decades": 0.1, "rate_over_that_with_D_for_every_moving_H": 4.0}, "reverse at 400 °C": {"log10_per_second": {"HSE06": 11.9, "HISS": 12.0}, "spread_in_decades": 0.1, "rate_over_that_with_D_for_every_moving_H": 2.4}}, "electrons_in_HSE06": {"gap of ZnO, eV": 2.52, "start": {"iao_charges": {"H254": -0.26, "Al136": 1.18, "Al175": 1.23, "Al135": 1.24, "O195": -0.91}}, "top": {"iao_charges": {"H254": 0.19, "Al136": 0.86, "Al175": 1.07, "Al135": 1.22, "O195": -0.83}, "localised orbitals over the valence edge of ZnO": [{"eV": 1.08, "spin": "both", "filling": 1.0, "largest_shares": {"H254": 0.24, "Al136": 0.2, "O195": 0.14, "Al175": 0.08}}]}, "end": {"iao_charges": {"H254": 0.38, "Al136": 0.74, "Al175": 1.02, "Al135": 1.19, "O195": -0.78}, "localised orbitals over the valence edge of ZnO": [{"eV": 1.5, "spin": "both", "filling": 1.0, "largest_shares": {"Al136": 0.33, "Al175": 0.15}}]}}, "ends_in_HSE06": {"start": [{"atom": "H254", "bonds_angstrom": {"Al136": 1.653}}, {"atom": "Al136", "bonds_angstrom": {"H254": 1.653, "O198": 1.739, "O232": 1.756, "O222": 1.768}, "bond_angles_degrees": [90.2, 97.8, 104.7, 106.2, 127.4, 133.9]}, {"atom": "Al175", "bonds_angstrom": {"O244": 1.782, "O207": 1.813, "O218": 1.862, "O180": 1.893, "O240": 2.135}}, {"atom": "Al135", "bonds_angstrom": {"O114": 1.751, "O188": 1.753, "O195": 1.755, "O227": 1.818}, "bond_angles_degrees": [95.5, 98.1, 105.4, 106.1, 118.7, 130.3]}, {"atom": "O195", "bonds_angstrom": {"Al135": 1.755, "Al130": 1.769, "Al143": 2.039}, "bond_angles_degrees": [84.6, 115.3, 153.0]}], "end": [{"atom": "H254", "bonds_angstrom": {"O195": 0.991}}, {"atom": "Al136", "bonds_angstrom": {"O232": 1.808, "O198": 1.821, "O222": 1.835, "Al175": 2.815}, "bond_angles_degrees": [84.6, 90.8, 93.1, 103.8, 119.8, 162.5]}, {"atom": "Al175", "bonds_angstrom": {"O244": 1.844, "O207": 1.902, "O218": 1.906, "O180": 1.912, "O240": 2.113, "Al136": 2.815}}, {"atom": "Al135", "bonds_angstrom": {"O188": 1.739, "O114": 1.762, "O227": 1.797, "O195": 1.843}, "bond_angles_degrees": [95.5, 99.7, 102.8, 104.2, 116.5, 133.5]}, {"atom": "O195", "bonds_angstrom": {"H254": 0.991, "Al135": 1.843, "Al130": 1.87}, "bond_angles_degrees": [90.3, 102.5, 156.7]}]}, "near_atoms_in_HSE06_angstrom": {"start": {"H254": [0.94, 0.65, -0.5], "O195": [-1.15, -1.25, 0.08], "Al136": [0.48, 2.05, 0.24], "Al135": [-1.32, -0.32, -1.41], "Al175": [1.92, -0.77, 0.41], "O244": [0.88, -0.63, 1.85], "Al130": [-0.71, -1.42, 1.78], "O198": [-0.39, 1.58, 1.67], "O218": [1.1, -2.14, -0.54], "O188": [-1.45, 1.41, -1.66], "O227": [-0.22, -0.7, -2.8], "Zn64": [1.67, -0.03, -2.79], "Al165": [0.72, 0.86, 3.03], "Al143": [-0.31, -3.09, -0.14], "O240": [2.92, -0.86, -1.48], "Al178": [-1.73, 2.73, 1.32], "O180": [3.31, 0.47, 0.76], "O114": [-2.87, -1.0, -1.85], "O234": [-1.48, -0.62, 3.17], "O251": [-0.59, -3.18, 1.61], "O232": [1.9, 3.09, 0.15], "O229": [1.71, 2.03, -2.64], "O214": [-3.18, 2.26, 0.38], "O120": [-1.41, -3.48, -1.54], "Zn57": [-0.09, -2.7, -2.96], "O243": [-3.81, -0.22, 1.29], "Al157": [2.81, 2.69, -1.36], "Al134": [-3.02, -2.7, -1.57]}, "top, those over 0.1 Å from the start": {"H254": [0.0, 0.0, 0.0], "O195": [-0.99, -0.69, 0.16], "Al136": [0.55, 1.88, 0.25], "Al135": [-1.37, -0.24, -1.51], "O244": [0.97, -0.72, 1.98], "O198": [-0.32, 1.57, 1.76], "O188": [-1.58, 1.45, -1.85], "Al143": [-0.2, -3.29, -0.16], "Al178": [-1.7, 2.63, 1.33], "O251": [-0.7, -3.15, 1.5], "O120": [-1.37, -3.34, -1.51]}, "end, those over 0.1 Å from the start": {"H254": [-1.07, 0.21, 0.8], "O195": [-1.22, -0.67, 0.37], "Al136": [0.59, 1.86, 0.14], "Al135": [-1.25, -0.24, -1.42], "Al175": [1.86, -0.64, 0.35], "O244": [0.95, -0.71, 1.95], "Al130": [-0.63, -1.54, 1.92], "O218": [0.98, -2.11, -0.5], "O188": [-1.55, 1.43, -1.81], "Zn64": [1.65, 0.03, -2.69], "Al143": [-0.17, -3.33, -0.17], "O114": [-2.8, -1.01, -1.75], "O251": [-0.68, -3.22, 1.49], "O120": [-1.36, -3.41, -1.48]}}, "run_times": ["r²SCAN relaxation in our DFT code (253 atoms): 73 s on 16 vCPUs (AMD EPYC).", "r²SCAN single point with a search for lower states in our DFT code, 4 runs (253 atoms): 106 to 260 s each on 16 vCPUs (AMD EPYC, AMD EPYC 9R45).", "sketches of the reaction's routes from a model of springs: 5 s on 2 vCPUs (AMD EPYC).", "searches for saddles and their ends with a learned potential, and not DFT (253 atoms): 57 s on one shared H100.", "r²SCAN single point in our DFT code, 4 runs (253 atoms): 40 to 83 s each on 16 vCPUs (AMD EPYC 9755, AMD EPYC 9R45, Intel Xeon 6975P-C, Intel Xeon Platinum 8488C).", "r²SCAN relaxation of a reaction's end in our DFT code, 4 runs (253 atoms): 142 to 156 s each on 16 vCPUs (AMD EPYC, AMD EPYC 9755, Intel Xeon).", "r²SCAN elastic band in our DFT code (253 atoms): 1,149 s on 16 vCPUs (Intel Xeon).", "HSE06 relaxation in our DFT code (253 atoms): 286 s on 16 vCPUs (AMD EPYC).", "HSE06 single point with a search for lower states in our DFT code (253 atoms): 45 s on one H200.", "HSE06 relaxation of a reaction's end in our DFT code, 2 runs (253 atoms): 277 to 628 s each on 16 vCPUs (Intel Xeon).", "HSE06 elastic band in our DFT code (253 atoms): 1,656 s on 32 vCPUs (AMD EPYC).", "HSE06 single point with a search for lower states in our DFT code, 3 runs (253 atoms): 34 to 40 s each on one H100.", "HISS single point with a search for lower states in our DFT code, 3 runs (253 atoms): 46 to 49 s each on one H100.", "HISS single point with a search for lower states in our DFT code (253 atoms): 56 s on one H200.", "r²SCAN displacements of hydrogen in our DFT code, 3 runs (253 atoms): 205 to 300 s each on 16 vCPUs (Intel Xeon, Intel Xeon 6975P-C)."]}